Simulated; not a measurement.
{"formula": "Y4Pd2Zn", "space_group": "R-3m", "property": "electric field gradients and quadrupole couplings", "method": {"name": "r²SCAN", "program": "our DFT code", "known_error": "In our tests on 74 crystals, 83 quadrupole couplings of various elements lay typically 10% from the measured ones, and within 25% four times in five, though small ones can be far off."}, "notes": ["The gradients are for atoms at rest. Vzz is the tensor's principal value of largest size. A coupling is the size of eQVzz/h, for the isotope's tabulated quadrupole moment Q (Stone, IAEA, INDC(NDS)-0833, 2021). A site's number counts its element's sites in the structure's order.", "The gradient at Pd is what is left of large parts that cancel. In our repeats of gradients over 0.3 × 10²¹ V/m² that passed our other checks, our DFT code's and VASP's sizes differed by over a quarter at 3 of 36 sites of Pd and 12 of 55 of Pt."], "caution": "Some of these results are doubtful; see the notes after them.", "structure": {"cell": {"a": 4.944, "c": 24.101}, "sites": [["Y", "6c", 0, 0, 0.1266], ["Y", "6c", 0, 0, 0.3774], ["Pd", "6c", 0, 0, 0.2503], ["Zn", "3a", 0, 0, 0]], "relaxed_in": "r²SCAN", "starting_structure": "a calculated one from the Alexandria database"}, "values": {"sites": {"Y1": {"Vzz_1e21_V_per_m2": -4.81, "asymmetry": 0.0}, "Y2": {"Vzz_1e21_V_per_m2": 4.76, "asymmetry": 0.0}, "Pd": {"Vzz_1e21_V_per_m2": 0.23, "asymmetry": 0.0, "isotope": "105Pd", "quadrupole_coupling_size_MHz": 3.7, "highest_NQR_line_MHz": 1.11}, "Zn": {"Vzz_1e21_V_per_m2": 0.29, "asymmetry": 0.0, "Vzz_axis": "along c (towards a neighbouring Y)", "isotope": "67Zn", "quadrupole_coupling_size_MHz": 0.842, "highest_NQR_line_MHz": 0.253}}}, "ground_state": {"method": "r²SCAN", "program": "our DFT code", "energy_above_hull_meV_per_atom": 73, "magnetic_order": "none"}, "notes_on_the_results": {"notes": ["At Zn, a coarser mesh of k-points changes the gradient by 9%.", "At Y1, Y2 and Pd, a coarser mesh of k-points may change the gradient by up to a quarter, or by 0.04 × 10²¹ V/m² where it is small."]}, "run_times": {"this_property": ["Our DFT code, r²SCAN single point with electric field gradients (7 atoms, 2,704 k-points): 12 s on 16 vCPUs (AMD EPYC).", "Our DFT code, r²SCAN single point with electric field gradients (7 atoms, 1,323 k-points): 34 s on 4 vCPUs (Intel Xeon).", "Together these used 5.5 vCPU-minutes."]}}